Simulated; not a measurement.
{"formula": "Na6CaBr8", "space_group": "Fm-3m", "property": "refractive index and optical absorption", "method": {"name": "r²SCAN+rVV10 by independent particles, moved to HSE06's gap, without excitons, local fields, phonons or spin–orbit coupling", "program": "dft", "known_error": "In our tests on 54 crystals with direct gaps over 1.2 eV, it missed the refractive index measured below the gap by 3% on average, while Abbe numbers were about a quarter too high, and absorption near the edge was often only half the measured."}, "notes": ["The onsets rest on HSE06's gap, which is too narrow in such halides, and leave out excitons, which lower a real edge and so take back part of that error. In our tests on five, that gap lay from 1.5 eV under the measured edge of absorption to 0.3 above it.", "The remaining notes are on the crystal's structure and ground state.", "The gap of a halide in r²SCAN+rVV10 is typically 25 to 35% too narrow, by our tests."], "caution": "Some of these results are doubtful; see the notes after them.", "values": {"refractive_index_at_long_wavelengths": 1.7, "electronic_permittivity": 2.89, "refractive_index_at_589_nm": 1.73, "abbe_number": 36, "onset_of_direct_absorption_at_1_per_μm_eV": 5.63, "onset_above_band_gap_eV": 0.01, "onset_of_direct_absorption_at_10_per_μm_eV": 6.39, "direct_absorption_at_589_nm_per_μm": 0, "efficiency_of_an_ideal_solar_cell_0.5_μm_thick_by_direct_absorption_percent": 0.0}, "structure": {"cell": {"a": 11.808}, "sites": [["Na", "24d", 0, 0.25, 0.25], ["Ca", "4a", 0, 0, 0], ["Br", "8c", 0.25, 0.25, 0.25], ["Br", "24e", 0.2441, 0, 0]], "relaxed_in": "r²SCAN+rVV10", "starting_structure": "a calculated one from the Alexandria database"}, "ground_state": {"method": "r²SCAN+rVV10", "program": "dft", "energy_above_hull_meV_per_atom": 1, "magnetic_order": "none"}, "notes_on_the_results": {"notes": ["Every transition is moved up by 0.51 eV, which makes the least direct gap 5.62 eV, as in HSE06. That is also its band gap.", "The transition across r²SCAN+rVV10's least direct gap, at Γ, is allowed: its Kane energy 2|p|²/m is 10.18 eV, as a mean over polarisations. That is summed over the 3 transitions within about 0.03 eV of the lowest.", "Up to 13 eV, the mean ε₂, smoothed by 0.1 eV, has peaks of 4.1 at 7.5 eV, 5.0 at 8.7 eV and 4.2 at 11.1 eV.", "Spin–orbit coupling, which is left out, narrows the least direct gap by 0.18 eV, and may move the onsets by as much."]}, "run_times": {"this_property": ["HSE06 single point with band energies (15 atoms, 16 k-points, bands at 2 k-points): 14 s on 16 vCPUs (AMD EPYC).", "r²SCAN+rVV10 single point with independent-particle optics (15 atoms, 4×4×4 k-mesh, 139 bands, k·p interpolation between the k-points): 44 s on 4 vCPUs (AMD EPYC).", "r²SCAN+rVV10 single point with independent-particle optics (15 atoms, 4×4×4 k-mesh, 1 k-point for the optics, 46 empty bands): 21 s on 4 vCPUs (AMD EPYC).", "Together these used 8.1 vCPU-minutes."]}}